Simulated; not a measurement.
{"formula": "Cd2Sn2Sb3P", "space_group": "C2", "property": "Bader charges", "method": {"name": "r²SCAN+rVV10, with Bader's analysis of the density", "program": "our DFT code", "known_error": "In our tests on over 100 crystals, our DFT code's and VASP's mean charges of an element differed by 0.01 e in the median, and by about 0.3 e at most, in perchlorates, where our DFT code's match a calculation with all the electrons."}, "notes": ["A Bader charge is not an oxidation state: in a salt it's usually smaller, and in an alloy it also counts how the atoms share the space.", "Our own script averages the atoms' charges, and gives any maximum of the density on a bond between two like atoms of a non-metal or metalloid to those atoms.", "The values leave out spin–orbit coupling."], "caution": "The crystal's structure or ground state is in some doubt; see the notes after the results.", "values": {"mean_charges_e": {"Cd": 0.42, "Sn": 0.54, "Sb": -0.37, "P": -0.81}, "mean_basin_volumes_Å3": {"Cd": 25.1, "Sn": 28.5, "Sb": 39.2, "P": 29.7}}, "structure": {"cell": {"a": 13.969, "b": 6.405, "c": 6.342, "beta": 116.16}, "sites": [["Cd", "4c", 0.1146, 0, 0.8412], ["Sn", "4c", 0.121, 0.4641, 0.3846], ["Sb", "2a", 0, 0.7269, 0], ["Sb", "4c", 0.2497, 0.7255, 0.7581], ["P", "2b", 0, 0.2409, 0.5]], "relaxed_in": "r²SCAN+rVV10", "starting_structure": "a calculated one from the Open Quantum Materials Database"}, "ground_state": {"method": "r²SCAN+rVV10", "program": "our DFT code", "energy_above_hull_meV_per_atom": 17, "magnetic_order": "none"}, "notes_on_the_results": {"notes": ["The remaining notes are on the crystal's structure and ground state.", "In r²SCAN+rVV10, a gap as narrow as this crystal's is often half the real one, or less."]}, "run_times": {"this_property": ["Our DFT code, r²SCAN+rVV10 single point with Bader charges (8 atoms, 360 k-points): 31 s on 16 vCPUs (Intel Xeon)."]}}